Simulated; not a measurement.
{"formula": "SmCr2B6", "space_group": "Immm", "property": "electric field gradients and quadrupole couplings", "method": {"name": "r²SCAN", "program": "our DFT code", "known_error": "In our tests on 74 crystals, none a known magnet or with a U, 83 quadrupole couplings lay typically 10% from the measured ones, but small ones can be far off, and in four salts with nearly degenerate d orbitals Fe's Mössbauer splittings were mostly 1.6 to 3 times too large."}, "notes": ["The gradients are for atoms at rest. Vzz is the tensor's principal value of largest size. A coupling is the size of eQVzz/h, for the isotope's tabulated quadrupole moment Q (Stone, IAEA, INDC(NDS)-0833, 2021). A site's number counts its element's sites in the structure's order.", "The gradients are those of the magnetic state, whose order, uneven filling of the orbitals or slight distortion can give a site a gradient or an asymmetry that the structure's symmetry forbids. Where it makes a site's atoms differ, the largest is given. An NQR line leaves out the hyperfine field of that order, which would split it.", "In our tests on five metals of lanthanides with 4f in the core, each relaxed in both codes, our DFT code's and VASP's gradients at atoms other than the lanthanide and Pt differed by up to a quarter, and small ones and their asymmetries by more.", "Any hyperfine field from the 4f moments of Sm is left out.", "The remaining notes are on the crystal's structure and ground state.", "Sm is calculated as trivalent, with its 4f electrons held in the core, so their moment and levels are left out. Its PAW file is pslibrary's, regenerated with an added f projector that was set by agreement with VASP.", "r²SCAN puts the magnetic metals Cr, Fe and Co too low in energy beside many of their compounds, so one that has been made can seem unstable, most of all where that element is among its competing phases.", "r²SCAN can give a metal moments that are too large, or that the real one lacks, and can choose the wrong order."], "caution": "Some of these results are doubtful; see the notes after them.", "structure": {"cell": {"a": 3.101, "b": 6.564, "c": 8.288}, "sites": [["Sm", "2a", 0, 0, 0], ["Cr", "4j", 0.5, 0, 0.3454], ["B", "4h", 0, 0.14, 0.5], ["B", "8l", 0, 0.2357, 0.3029]], "relaxed_in": "r²SCAN", "starting_structure": "a calculated one from the Materials Project"}, "values": {"sites": {"Sm": {"Vzz_1e21_V_per_m2": null}, "Cr": {"Vzz_1e21_V_per_m2": 3.88, "asymmetry": 0.45, "isotope": "53Cr", "quadrupole_coupling_size_MHz": 14.1, "highest_NQR_line_MHz": 7.26}, "B1": {"Vzz_1e21_V_per_m2": -0.42, "asymmetry": 0.2, "Vzz_axis": "along c", "isotope": "11B", "quadrupole_coupling_size_MHz": 0.408, "highest_NQR_line_MHz": 0.205}, "B2": {"Vzz_1e21_V_per_m2": 0.8, "asymmetry": 0.82, "Vzz_axis": "at 63° to its shortest bond (to B)", "isotope": "11B", "quadrupole_coupling_size_MHz": 0.787, "highest_NQR_line_MHz": 0.435}}}, "ground_state": {"method": "r²SCAN", "program": "our DFT code", "energy_above_hull_meV_per_atom": 13, "magnetic_order_without_4f_moments": "antiferromagnetic"}, "notes_on_the_results": {"notes": ["In 10²¹ V/m², Vzz comes out as −5.78 (asymmetry 0.77) at Sm. That isn't given as a value, since the 4f electrons are frozen as a round shell, which leaves out their own gradient.", "By Löwdin's projections, B1's p orbital along the axis of Vzz holds 0.88 electrons, and the two across it 0.86 each on average; B2's p orbital along the axis of Vzz holds 0.80 electrons, and the two across it 0.88 each on average. These counts move charge from anions to cations, so they compare only between sites with like neighbours, and to about 0.03 electron. In our tests an imbalance of under 0.2 electron followed the gradient poorly.", "At Cr, a coarser mesh of k-points may change the gradient by up to a quarter, or by 0.04 × 10²¹ V/m² where it is small.", "Where the asymmetry is near 1, Vzz's sign and axis say little."]}, "run_times": {"this_property": ["Our DFT code, r²SCAN single point with electric field gradients, 2 runs (18 atoms, spin-polarised): 36 s (504 k-points) and 48 s (1,152 k-points) on 16 vCPUs (AMD EPYC).", "Our DFT code, r²SCAN single point (18 atoms, 504 k-points, spin-polarised): 42 s on 16 vCPUs (AMD EPYC).", "Together these used 34 vCPU-minutes."]}}